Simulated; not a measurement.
{"formula": "NaSrAlH6", "space_group": "F-43m", "property": "orbital make-up of the electronic states", "method": {"name": "r²SCAN, with Löwdin's projections of the states", "program": "our DFT code", "known_error": "In our tests on 61 crystals, our DFT code and VASP agreed within 0.05 eV on a centre and 1 point on a share nine times in ten, but another choice of orbitals often changes a share by 10 to 60% of itself, and typically moves a centre by 0.1 eV, or by 0.3 for an early metal's d and 0.7 for a metal's p."}, "notes": ["Our DFT code projects the states on free atoms' orbitals, made orthogonal by Löwdin's method, and our own script averages over energy, so counts and shares are approximate.", "A shell's centre is the mean energy of the middle 80% of its filled states, over all its element's atoms, and its marks are the means around their 10% and 90% points. Its count includes its share of the bonds, so a formally empty shell has one too.", "Energies are from the valence-band top, and states are counted down to −12 eV, or −17 for Al 3p. A shell may have gaps between its marks, so its centre is a mean and needn't be a level. Weight in a distant band can pull a mark far out, and the centre too.", "The shares of the highest filled and the lowest empty state are means over any states that are degenerate with them. Those within 0.3 eV can differ, since a flatter band nearby can outweigh that state.", "The empty d shell of Sr is projected on for the shares, and not for the counts.", "The d shell of Sr is wide enough to take in part of the neighbours' states, so its weight in the filled states can be too high.", "The remaining notes are on the crystal's structure and ground state.", "The gap in r²SCAN is typically 20 to 30% too narrow, by our tests."], "caution": "Some of these results are doubtful; see the notes after them.", "values": {"filled_shells": {"Al 3p": {"electrons_per_atom": 2.4, "centre_eV": -3.36, "lower_mark_eV": -4.2, "upper_mark_eV": -2.8}, "H 1s": {"electrons_per_atom": 1.4, "centre_eV": -2.53, "lower_mark_eV": -5.9, "upper_mark_eV": -0.7}}, "shares_within_0.3_eV_of_the_valence_band_top_percent": {"H 1s": 94, "Sr 4d": 4, "the rest": 2}, "shares_within_0.3_eV_of_the_conduction_band_bottom_percent": {"Sr 4d": 50, "H 1s": 4, "Al 3p": 2, "the rest": 44}, "shares_of_the_highest_filled_state_percent": {"H 1s": 98, "the rest": 2}, "shares_of_the_lowest_empty_state_percent": {"Sr 4d": 50, "H 1s": 3, "Al 3p": 2, "the rest": 45}}, "structure": {"cell": {"a": 7.392}, "sites": [["Na", "4a", 0, 0, 0], ["Sr", "4b", 0.5, 0.5, 0.5], ["Al", "4c", 0.25, 0.25, 0.25], ["H", "24g", 0.0156, 0.25, 0.25]], "relaxed_in": "r²SCAN", "starting_structure": "a calculated one, made by putting other elements into a structure from the Materials Project or the Crystallography Open Database and relaxing it with the learned potential PET-OMat"}, "ground_state": {"method": "r²SCAN", "program": "our DFT code", "energy_above_hull_meV_per_atom": 10, "magnetic_order": "none"}, "notes_on_the_results": {"notes": ["The rest of the states lies in shells that aren't named, such as most elements' outer s, or in no orbital, as between the atoms. At the conduction-band bottom it is so large that the named shells are a poor description. Most metals' empty p shells aren't projected on, so their neighbours' counts and shares take in part of that weight.", "The remaining notes are on the crystal's structure and ground state.", "The crystal lies 10 meV per atom above another structure of this formula, one built by analogy with a form of NaSrAlF₆, in space group Pna2_1."]}, "run_times": {"this_property": ["Our DFT code, r²SCAN single point with density of states, 2 runs (9 atoms, 6×6×6 k-mesh, 13×13×13 k-mesh for the density of states): 14 to 15 s each on 4 vCPUs (Intel Xeon).", "Of these, the runs added for the analysis of the shells (methods run: r²SCAN) used 56 vCPU-seconds.", "Of these, the runs added for the analysis of the band edges (methods run: r²SCAN) used 60 vCPU-seconds.", "A calculation may also rest on runs that weren't added for it."]}}